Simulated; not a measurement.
{"formula": "Rb2SnO2", "space_group": "P2_12_12_1", "property": "large polarons", "method": {"name": "r²SCAN, by Fröhlich's model and Feynman's solution of it, from the band masses, the Born charges and the vibrations at Γ", "program": "dft", "known_error": "In our tests on six simple semiconductors and halides, the electrons' coupling lay within 20% of the value that follows from measurements in five (listed by Devreese, arXiv:cond-mat/0004497) and was half of it in CuCl (whose measured phonon we took from memory), and holes, edges of d or f bands and compounds of Pb, Bi or Po weren't tested."}, "notes": ["Spin–orbit coupling is left out. Where an edge is made of the levels of Sn, other than s levels, it can change that carrier's mass severalfold, and the other values change with the mass.", "Masses are in electron masses, at the polar phonons' energy from each band edge, and α is the Fröhlich coupling. The model leaves out short-range forces, which can trap a carrier whatever its α.", "Here k is in the reciprocal vectors of the cell that is given.", "The remaining notes are on the crystal's structure and ground state.", "The gap in r²SCAN is typically 20 to 30% too narrow, by our tests."], "values": {"electron_frohlich_coupling": 4.76, "electron_polaron_binding_meV": 144, "electron_polaron_mass_m_e": null, "hole_frohlich_coupling": 5.24, "hole_polaron_binding_meV": 160, "hole_polaron_mass_m_e": 8.0, "mean_longitudinal_polar_phonon_meV": 28}, "structure": {"cell": {"a": 5.776, "b": 7.503, "c": 11.277}, "sites": [["Rb", "4a", -0.0092, 0.107, 0.417], ["Rb", "4a", -0.0055, 0.6443, 0.7615], ["Sn", "4a", -0.0056, 0.6105, 0.4421], ["O", "4a", -0.0171, 0.4169, 0.564], ["O", "4a", 0.1527, 0.8028, 0.5475]], "relaxed_in": "r²SCAN", "starting_structure": "a measured one from the Crystallography Open Database"}, "ground_state": {"method": "r²SCAN", "program": "dft", "energy_above_hull_meV_per_atom": 0, "magnetic_order": "none"}, "notes_on_the_results": {"notes": ["ε∞ is 3.54 and ε₀ is 8.65, and 1/ε∞ − 1/ε₀, as a mean over directions, is 0.166. The longitudinal polar modes that screen most lie between 8 and 72 meV. One mean stands for them only roughly.", "Electrons, at Γ: the conductivity mass is 1.3, and α uses ⟨√m⟩² = 1.5. Summed over the polar modes, α is 4.76, and with a mean phonon of 28 meV the length √(ħ/2mω) is 9.5 Å. The polaron is bound by 144 meV, and its mass is 8.1. With the band's anisotropy, the coupling is taken to add to the polaron's mass as α = 5.87 would in a round band. By direction and band, the masses run from about 0.86 to 5.0 or more, so one mass stands for them only roughly. The polaron's mass counts as no value, since at so strong a coupling it rises steeply with any error in α, and the carrier may trap itself. Another valley at a point near k = (0, 0.32, 0), 0.09 eV further from the gap, is left out.", "Holes, at Γ: the conductivity mass is 1.7, and α uses ⟨√m⟩² = 1.7. Summed over the polar modes, α is 5.24, and with a mean phonon of 28 meV the length √(ħ/2mω) is 8.8 Å. The polaron is bound by 160 meV, and its mass is 8.0."]}, "run_times": {"this_property": ["r²SCAN DFPT Γ-point phonons, permittivity and Born charges with their ground state (20 atoms, 36 k-points, further k-points of its own for the field's response): 2.5 min on 16 vCPUs (Intel Xeon).", "r²SCAN single point with band energies (20 atoms, 16 k-points, bands at 56 k-points): 20 s on 16 vCPUs (Intel Xeon).", "r²SCAN single point with band energies, 3 runs (20 atoms, 16 k-points, bands at 6 k-points): 23 to 26 s each on 4 vCPUs (Intel Xeon), summing to 74 s.", "Together these used 50 vCPU-minutes."]}}